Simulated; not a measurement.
{"formula": "RbRuH2Cl8", "space_group": "P-1", "property": "electric field gradients and quadrupole couplings", "method": {"name": "r²SCAN+rVV10", "program": "dft", "known_error": "In our tests on 74 crystals, none a known magnet or with a U, 83 quadrupole couplings lay typically 10% from the measured ones, but small ones can be far off, and in four salts with nearly degenerate d orbitals Fe's Mössbauer splittings were mostly 1.6 to 3 times too large."}, "notes": ["The gradients are for atoms at rest. Vzz is the tensor's principal value of largest size. A coupling is the size of eQVzz/h, for the isotope's tabulated quadrupole moment Q (Stone, IAEA, INDC(NDS)-0833, 2021). A site's number counts its element's sites in the structure's order.", "The gradients are those of the magnetic state, whose order, uneven filling of the orbitals or slight distortion can give a site a gradient or an asymmetry that the structure's symmetry forbids. Where it makes a site's atoms differ, the largest is given. An NQR line leaves out the hyperfine field of that order, which would split it.", "Our tests had no ²H.", "The remaining notes are on the crystal's structure and ground state.", "Without a U, the gap in r²SCAN+rVV10 of a compound with moments on an open d shell can be several times too narrow.", "r²SCAN+rVV10 can choose the wrong magnetic order, or give one to a crystal that really has none."], "caution": "Some of these results are doubtful; see the notes after them.", "structure": {"cell": {"a": 6.051, "b": 6.239, "c": 7.615, "alpha": 84.12, "beta": 77.51, "gamma": 80.33}, "sites": [["Rb", "1a", 0, 0, 0], ["Ru", "1f", 0.5, 0, 0.5], ["H", "2i", 0.3695, 0.4146, 0.2008], ["Cl", "2i", 0.1416, 0.1977, 0.5518], ["Cl", "2i", 0.208, 0.457, 0.1065], ["Cl", "2i", 0.3546, 0.6969, 0.6561], ["Cl", "2i", 0.4442, 0.8935, 0.2332]], "relaxed_in": "r²SCAN+rVV10", "starting_structure": "a calculated one from the Alexandria database"}, "values": {"sites": {"Rb": {"Vzz_1e21_V_per_m2": -0.6, "asymmetry": 0.86, "isotope": "87Rb", "quadrupole_coupling_size_MHz": 1.94, "highest_NQR_line_MHz": 1.08}, "Ru": {"Vzz_1e21_V_per_m2": -3.6, "asymmetry": 0.48, "isotope": "101Ru", "quadrupole_coupling_size_MHz": 40.1, "highest_NQR_line_MHz": 11.5}, "H": {"Vzz_1e21_V_per_m2": 2.06, "asymmetry": 0.02, "isotope": "2H", "quadrupole_coupling_size_MHz": 0.142, "highest_NQR_line_MHz": 0.107}, "Cl1": {"Vzz_1e21_V_per_m2": 17.0, "asymmetry": 0.07, "Vzz_axis": "towards a neighbouring Ru", "isotope": "35Cl", "quadrupole_coupling_size_MHz": 33.7, "highest_NQR_line_MHz": 16.9}, "Cl2": {"Vzz_1e21_V_per_m2": 28.1, "asymmetry": 0.1, "Vzz_axis": "towards a neighbouring H", "isotope": "35Cl", "quadrupole_coupling_size_MHz": 55.6, "highest_NQR_line_MHz": 27.8}, "Cl3": {"Vzz_1e21_V_per_m2": 18.7, "asymmetry": 0.16, "Vzz_axis": "towards a neighbouring Ru", "isotope": "35Cl", "quadrupole_coupling_size_MHz": 36.9, "highest_NQR_line_MHz": 18.5}, "Cl4": {"Vzz_1e21_V_per_m2": 19.1, "asymmetry": 0.14, "Vzz_axis": "towards a neighbouring Ru", "isotope": "35Cl", "quadrupole_coupling_size_MHz": 37.7, "highest_NQR_line_MHz": 18.9}}}, "ground_state": {"method": "r²SCAN+rVV10", "program": "dft", "energy_above_hull_meV_per_atom": 11, "magnetic_order": "antiferromagnetic"}, "notes_on_the_results": {"notes": ["By Löwdin's projections, Cl2's p orbital along the axis of Vzz holds 1.42 electrons, and the two across it 1.97 each on average; Cl3's p orbital along the axis of Vzz holds 1.58 electrons, and the two across it 1.88 each on average; Cl4's p orbital along the axis of Vzz holds 1.59 electrons, and the two across it 1.89 each on average. These counts move charge from anions to cations, so they compare only between sites with like neighbours, and to about 0.03 electron. In our tests such counts followed large changes of a gradient, but not always those of about 10%.", "Where the asymmetry is near 1, Vzz's sign and axis say little.", "The remaining notes are on the crystal's structure and ground state.", "The ground state leaves out spin–orbit coupling, which is strong on Ru, and can change or remove the moments, and with them the order and any gap."]}, "run_times": {"this_property": ["r²SCAN+rVV10 single point with electric field gradients (24 atoms, 72 k-points, spin-polarised): 40 s on 16 vCPUs (Intel Xeon).", "r²SCAN+rVV10 single point (24 atoms, 72 k-points, spin-polarised): 78 s on 16 vCPUs (Intel Xeon).", "Together these used 31 vCPU-minutes."]}}